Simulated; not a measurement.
{"formula": "Ni5AuTe8", "space_group": "F-43m", "property": "relaxed structure and formation energy", "method": {"name": "r²SCAN", "program": "dft", "known_error": "On compounds other than oxides and halides in our tests, it missed measured formation enthalpies by 0.06 eV per atom and volumes by 1.6% on average. Its competing phases and elements may have used any of our builds. Put on one zero, their energies agreed within 0.13 meV per atom in nine of ten, but about one magnetic run in fifty ended in another state."}, "notes": ["A learned potential took the relaxation's first steps, and DFT finished it. No distortion of lower symmetry was looked for, except any that an order of spins or orbitals brings, so the crystal may be unstable against one.", "The values with spin–orbit coupling rest on a further run, with no atom moved. All the others leave it out.", "The hull is built from a list of measured and predicted phases of these elements, in the same method. Most of those were relaxed by a learned potential and then loosely by DFT, which in a few left the potential's cell as it was.", "In our tests the cohesive energies of 22 transition metals missed by 0.4 eV per atom on average, and a compound carries its elements' errors in proportion.", "The states at the Fermi level are averaged over about 0.1 eV.", "A label such as Ni1 counts that element's sites, in the structure's order.", "The formation energy is relative to ferromagnetic fcc Ni, fcc Au and trigonal Te.", "Our list of phases has no other structure of this formula, so none was compared."], "values": {"formation_energy_eV_per_atom": -0.186, "energy_above_hull_meV_per_atom": 21, "cohesive_energy_eV_per_atom": 3.39, "band_gap_eV": 0.0, "states_at_fermi_level_per_eV_per_atom": 0.54, "unenhanced_sommerfeld_coefficient_mJ_per_K2_per_mol_of_atoms": 1.27, "density_g_per_cm3": 7.84, "volume_Å3_per_atom": 22.87, "magnetic_order": "none", "formation_energy_with_spin_orbit_eV_per_atom": -0.182, "band_gap_with_spin_orbit_eV": 0.0, "states_at_fermi_level_with_spin_orbit_per_eV_per_atom": 0.57, "dimensions_of_bonding": 3, "is_polar": false, "nearest_neighbours_Å": {"Ni–Te": 2.51, "Au–Te": 2.64}, "neighbours": {"Ni1": "4 Te at 2.51 Å [NiTe₄ tetrahedron]", "Ni2": "6 Te (3 at 2.57 and 3 at 2.61 Å) [NiTe₆ octahedron, angles 82 to 96°]", "Au": "4 Te at 2.64 Å [AuTe₄ tetrahedron]", "Te1": "3 Ni at 2.57 Å and 1 Au at 2.64 Å", "Te2": "4 Ni (1 at 2.51 and 3 at 2.61 Å)"}, "shortest_distances_of_other_pairs_Å": {"Ni–Ni": 3.81}, "lowest_mixture_of_other_formulas": [{"formula": "Ni3Te4", "space_group": "Fd-3m", "share_of_atoms": 0.5, "formation_energy_eV_per_atom": -0.221, "structure_is_by_analogy": true}, {"formula": "NiTe2", "space_group": "P-3m1", "share_of_atoms": 0.429, "formation_energy_eV_per_atom": -0.225, "structure_is_from": "the Materials Project"}, {"formula": "Au", "share_of_atoms": 0.071}], "energy_above_that_mixture_meV_per_atom": 21}, "structure": {"cell": {"a": 10.859}, "sites": [["Ni", "4a", 0, 0, 0], ["Ni", "16e", 0.626, 0.626, 0.626], ["Au", "4c", 0.25, 0.25, 0.25], ["Te", "16e", 0.3906, 0.3906, 0.3906], ["Te", "16e", 0.8665, 0.8665, 0.8665]], "relaxed_in": "r²SCAN", "before_relaxation": {"source": "a calculated one from the Alexandria database", "space_group": "F-43m", "cell": {"a": 10.93}, "sites": [["Ni", "4a", 0, 0, 0], ["Ni", "16e", 0.6262, 0.6262, 0.6262], ["Au", "4c", 0.25, 0.25, 0.25], ["Te", "16e", 0.3911, 0.3911, 0.3911], ["Te", "16e", 0.8661, 0.8661, 0.8661]]}}, "notes_on_the_results": {"notes": ["Through its 4 Te, Ni1 shares corners with 12 Ni (Ni–Te–Ni 123°). Through its 6 Te, Ni2 shares edges with 6 Ni, and corners with 3 Ni (Ni–Te–Ni 123°) and 3 Au. Through its 4 Te, Au shares corners with 12 Ni.", "No lower state came from starting with parallel or opposed spins. The first, coarse run had moments, which died in the relaxation."]}, "run_times": {"relaxation_and_ground_state": ["The learned potential PET-OMat, first guess at the structure, which DFT may not use (14 atoms): 10 s on 4 vCPUs (AMD EPYC).", "r²SCAN single point, 7 runs (14 atoms): from 16 s (3×3×3 k-mesh, spin-polarised) to 52 s (5×5×5 k-mesh, spin-polarised, light settings) on 4 vCPUs (Intel Xeon), summing to 3.4 min.", "r²SCAN single point, 4 runs (spin-polarised, light settings): from 13 s (14 atoms, 5×5×5 k-mesh) to 74 s (28 atoms, 64 k-points) on 16 vCPUs, summing to 2.7 min.", "r²SCAN relaxation, 2 runs (14 atoms, 5×5×5 k-mesh, spin-polarised, 5 steps): 26 s each on 16 vCPUs (Intel Xeon).", "r²SCAN single point with band energies (14 atoms, 5×5×5 k-mesh, bands at 47 k-points): 17 s on 16 vCPUs (Intel Xeon).", "r²SCAN single point with density of states (14 atoms, 4×4×4 k-mesh, 8×8×8 k-mesh for the density of states): 31 s on 4 vCPUs (Intel Xeon).", "r²SCAN+SOC single point with density of states (14 atoms, 4×4×4 k-mesh, 8×8×8 k-mesh for the density of states): 31 s on 16 vCPUs (Intel Xeon).", "Together these used 87 vCPU-minutes."]}}